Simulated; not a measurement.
{"formula": "AgCl", "space_group": "Fm-3m", "property": "phonon spectrum", "method": {"name": "harmonic phonons by finite displacements in r²SCAN", "program": "Our DFT code for the forces and phonopy 4.13 for the interpolation, with our own scripts for the force constants and sums", "known_error": "In our tests of r²SCAN on insulators without moments, the highest optical frequency at Γ, without any longitudinal shift, was typically 1.3% from the measured one (91 crystals) and the entropy at 298 K 1.2% (62), with nine in ten within about 6 and 4%, but one soft polar mode was 30% too low."}, "notes": ["The force constants are from frozen waves at 19 distinct wavevectors, on a superlattice that is at least 22 Å across.", "The LO–TO splitting is from Born charges and ε∞ found by perturbation theory in our DFT code with r²SCAN.", "The optical frequencies at Γ are without the shift of the longitudinal modes.", "The sums over the modes are given whether or not the crystal survives to each temperature, and leave out anharmonicity and thermal expansion.", "An instability between the calculated wavevectors could be missed, as could a weak one to a uniform strain.", "The Debye temperature is that of a Debye spectrum with the same mean frequency, and can lie far from the usual one, which rests on the sound waves.", "The dispersion's lines are in the reciprocal axes of the conventional cell, and run from Γ up to the wave that doubles the primitive cell. A point with * is interpolated, which is least sure for the lowest branches, and can make a real mode imaginary. At ζ = 0 the longitudinal modes have their shift for that direction.", "The remaining notes are on the crystal's structure and ground state.", "r²SCAN puts Cu's and Ag's filled d levels too high, so such a compound's gap is typically 1 to 2 eV too narrow, and can close."], "caution": "The crystal's structure or ground state is in some doubt; see the notes after the results.", "values": {"has_imaginary_modes": false, "highest_frequency_cm-1": 196, "optical_frequencies_at_gamma_cm-1": [115, 115, 115], "highest_longitudinal_frequency_at_gamma_cm-1": 180, "frequencies_at_zone_boundary_cm-1": {"X": [32, 32, 51, 151, 151, 187], "L": [63, 63, 66, 66, 99, 196]}, "dispersion_cm-1": {"(ζ, 0, 0)": {"ζ = 0": [0, 0, 0, 115, 115, 180], "ζ = 1/4": [14, 14, 51, 121, 121, 173], "ζ = 1/2": [24, 24, 82, 135, 135, 164], "ζ = 3/4": [30, 30, 69, 147, 147, 177], "ζ = 1": [32, 32, 51, 151, 151, 187]}, "(ζ, ζ, 0)": {"ζ = 0": [0, 0, 0, 115, 115, 180], "ζ = 1/4": [20, 34, 63, 96, 127, 180], "ζ = 1/2": [36, 60, 74, 88, 154, 178], "ζ = 3/4": [41, 47, 67, 128, 167, 177], "ζ = 1": [32, 32, 51, 151, 151, 187]}, "(ζ, ζ, ζ)": {"ζ = 0": [0, 0, 0, 115, 115, 180], "ζ = 1/8*": [18, 18, 40, 112, 112, 183], "ζ = 1/4": [35, 35, 73, 100, 100, 188], "ζ = 3/8*": [50, 50, 83, 83, 93, 193], "ζ = 1/2": [63, 63, 66, 66, 99, 196]}}, "density_of_states": {"bin_width_cm-1": 10, "percent_of_modes": [0, 1, 3, 9, 11, 10, 4, 8, 6, 5, 4, 4, 4, 5, 4, 4, 2, 6, 9, 2]}, "mean_frequency_cm-1": 99, "mean_frequency_by_element_cm-1": {"Ag": 65, "Cl": 133}, "debye_temperature_of_the_mean_frequency_K": 189, "widest_gap_cm-1": 0, "zero_point_energy_meV_per_atom": 18.3, "vibrational_free_energy_meV_per_atom": {"50 K": 16, "100 K": 7, "200 K": -25, "298 K": -69, "600 K": -249, "1000 K": -547}, "vibrational_entropy_J_per_K_mol_atoms": {"50 K": 10.5, "100 K": 22.7, "200 K": 38.3, "298 K": 47.9, "600 K": 65.1, "1000 K": 77.8}, "isochoric_heat_capacity_J_per_K_mol_atoms": {"50 K": 14.0, "100 K": 20.6, "200 K": 23.7, "298 K": 24.4, "600 K": 24.8, "1000 K": 24.9}, "isochoric_specific_heat_at_298_K_J_per_g_K": 0.34, "mean_on_site_force_constant_N_per_m": {"Ag": 33, "Cl": 41}, "rms_displacement_along_one_axis_at_298_K_Å": {"Ag": 0.18, "Cl": 0.174}, "rms_displacement_along_one_axis_at_0_K_Å": {"Ag": 0.055, "Cl": 0.068}}, "measured": ["The measured heat capacity is 25.4 J/(K·mol of atoms), at 298 K, from a thermochemical table (quoted by the CRC Handbook of Chemistry and Physics, 2000).", "The measured standard entropy is 48.15 J/(K·mol of atoms), at 298 K, from a thermochemical table (quoted by the CRC Handbook of Chemistry and Physics, 2000).", "The measured highest zone-centre phonon that isn't an LO mode is 119 cm⁻¹, at 25 K, from reflection spectra, on a bulk crystal (Strimer and co-authors).", "A measured heat capacity is at constant pressure, and so tends to lie above one at constant volume. It also includes any share of the spins and of the conduction electrons.", "A measured entropy includes any share of the spins and of the conduction electrons, and what expansion adds, which a value at a fixed volume leaves out.", "A measured frequency includes anharmonicity, which a harmonic one leaves out, and a mode that the measurement doesn't see can lie higher.", "Measured: Debye temperature 180 K.", "Measured: Debye temperature 180 K (calorimetric, Debye fit near T = 0.3 theta).", "Measured: heat capacity 50.8 J/(mol K), or 25.4 J/(K·mol of atoms) (273 K).", "Measured: heat capacity 50.8 J/(mol K) (273 K).", "Measured: highest zone-centre phonon 105 cm⁻¹ (290 K, far-infrared reflection).", "Measured: standard entropy 22.97 cal/(mol K) (298 K, low-temperature calorimetry).", "Measured: standard entropy 96.2 J/(mol K), or 48.1 J/(K·mol of atoms) (chlorargyrite, 298.15 K).", "Measured: standard entropy 23 cal/(mol K) (298 K, heat capacity integration).", "Measured: zone-centre LO phonon 196 cm⁻¹ (NaCl type).", "Measured: zone-centre LO phonon 197 cm⁻¹."], "structure": {"cell": {"a": 5.545}, "sites": [["Ag", "4a", 0, 0, 0], ["Cl", "4b", 0.5, 0.5, 0.5]], "relaxed_in": "r²SCAN", "starting_structure": "a calculated one from the Materials Project"}, "ground_state": {"method": "r²SCAN", "program": "our DFT code", "energy_above_hull_meV_per_atom": 0, "magnetic_order": "none"}, "notes_on_the_results": {"notes": ["The zone's boundary is listed only where a wave doubles the cell. The softest mode there has 86% of its kinetic energy on Ag and 14% on Cl, and moves the atoms mostly across the wavevector. Ag moves furthest.", "The spectrum has no gap wider than 6 cm⁻¹.", "The remaining notes are on the crystal's structure and ground state.", "The crystal's relaxation began in space group P2_1/m with 4 atoms in the primitive cell, and ended within 0.03 Å of the higher symmetry of space group Fm-3m.", "Only estimates put some other structures of this formula higher, so one may still be lower. They rest partly on a stored DFT result in VASP's r²SCAN+rVV10, shifted by a fit to the scale of our DFT code's r²SCAN, and partly on structures that a learned potential relaxed, and DFT didn't."]}, "run_times": {"this_property": ["Our DFT code, r²SCAN single point, 13 runs: from 4 s (2 atoms, 8×8×8 k-mesh) to 21 s (8 atoms, 128 k-points) on 4 vCPUs (AMD EPYC), summing to 2.7 min.", "Our DFT code, r²SCAN single point, 17 runs (16 atoms, 64 k-points): 7 to 13 s each on 16 vCPUs (AMD EPYC), summing to 2.9 min.", "Our DFT code, r²SCAN DFPT permittivity and Born charges with their ground state (2 atoms, 6×6×6 k-mesh, further k-points of its own for the field's response): 7 s on 4 vCPUs (AMD EPYC).", "phonopy, phonon spectrum and thermal properties from given force constants (2 atoms): 2 s on 4 vCPUs (AMD EPYC).", "phonopy, phonon density of states from given force constants (2 atoms): 5 s on 4 vCPUs (AMD EPYC).", "phonopy, phonon dispersion from given force constants (2 atoms): 3 s on 4 vCPUs (AMD EPYC).", "Together these used 59 vCPU-minutes."]}}